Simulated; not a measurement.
{"formula": "InGa3O6", "space_group": "Cm", "property": "vacancy", "of": {"defect": "Ga vacancy", "charge": 0}, "method": {"name": "r²SCAN supercell, relaxed in a fixed cell", "program": "dft", "known_error": "In 25 pure metals the vacancy's energy was 0.3 eV from the measured one on average and up to 1.1 eV off, and five vacancies other than O's in compounds with a gap were 0.2 to 1.1 eV too low; no alloy or metallic compound was checked, and of magnetic compounds only two oxides, whose O vacancies were 0.3 and 0.9 eV too high."}, "notes": ["Only the neutral defect was calculated, though in a crystal with a gap a charged one may cost less.", "An element's sites are numbered in the order in which the structure lists them.", "The remaining notes are on the crystal's structure and ground state.", "The gap of an oxide of Zn, Cd, In or tetravalent Sn in r²SCAN is often half the real one."], "caution": "The crystal's structure or ground state is in some doubt; see the notes after the results.", "values": {"formation_energy_with_its_atom_put_in_its_element_eV": null, "element_as": null, "change_of_net_moment_muB": null}, "structure": {"cell": {"a": 11.506, "b": 3.174, "c": 6.763, "beta": 109.02}, "sites": [["In", "2a", 0, 0, 0], ["Ga", "2a", 0.2506, 0, 0.656], ["Ga", "2a", 0.4943, 0, 0.5226], ["Ga", "2a", 0.7876, 0, 0.2452], ["O", "2a", 0.3602, 0, 0.9164], ["O", "2a", 0.3065, 0, 0.4133], ["O", "2a", 0.6669, 0, 0.5822], ["O", "2a", 0.6329, 0, 0.074], ["O", "2a", 0.9572, 0, 0.291], ["O", "2a", 0.9924, 0, 0.6826]], "relaxed_in": "r²SCAN", "starting_structure": "a calculated one from the Alexandria database"}, "ground_state": {"method": "r²SCAN", "program": "dft", "energy_above_hull_meV_per_atom": 96, "magnetic_order": "none"}, "notes_on_the_results": {"notes": ["Its energy isn't settled. Of the 53 atoms over 5.1 Å away, it moves 3 by more than the 0.5 Å that is allowed. The largest such move is O's 0.77 Å, so the supercell may be too small for it, or the crystal unstable. In a supercell of 100 atoms that repeats every 10.8 Å, the calculation gave 6.73 eV for the vacancy on Ga3, against α-Ga (space group Cmce). Relaxed again without the vacancy, the supercell stays 0.13 eV above the undistorted crystal, so the vacancy is set against the undistorted one, with only 0.05 eV taken off for that. The cell's net moment changed by 1.00 μB. A lone vacancy's energy in this crystal may be very different, so nothing here counts as a value. A learned potential (PET-OMat) gave DFT its first guess. Four further starting structures for DFT, on one of the sites, had a new bond between two of the vacancy's anions. Those gave no clearly lower form.", "The remaining notes are on the crystal's structure and ground state.", "The crystal's relaxation moved far from the starting structure."]}, "run_times": {"this_property": ["The learned potential PET-OMat, relaxations of a supercell with a vacancy (99 atoms, 3 defect positions): 1.9 min on 16 vCPUs (Intel Xeon).", "r²SCAN relaxation in a fixed cell, 27 runs (9 k-points): from 68 s (99 atoms, 6 steps) to 5.8 min (99 atoms, spin-polarised, 18 steps) on 16 vCPUs, summing to 73 min.", "r²SCAN single point, 32 runs: from 55 s (100 atoms, 18 k-points) to 3.4 min (99 atoms, 9 k-points, spin-polarised) on 16 vCPUs (AMD EPYC), summing to 48 min.", "r²SCAN single point, 2 runs (10 atoms): 10 s (90 k-points) and 11 s (180 k-points) on 4 vCPUs (AMD EPYC).", "Together these used 33 vCPU-hours.", "Its runs, timed or not, include those on the perfect crystal, but not any shared ones behind its element's energy."]}}